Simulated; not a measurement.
{"formula": "PdPtAgAu", "space_group": "R3m", "property": "optical response and colour of a metal", "method": {"name": "r²SCAN", "program": "dft", "known_error": "In our tests on 21 metals, its reflectance near 633 nm missed the measured one by 4 percentage points in the median, but by 19 to 28 in copper, TiN and AuAl₂, and in an earlier test by 38 in VN."}, "notes": ["The spectrum is that of independent particles, without local fields or spin–orbit coupling. The free electrons' damping isn't calculated, but taken as 0.1 eV. The transitions between bands are smeared by 0.1 eV, and their lifetimes, which would smooth peaks and dips, are left out.", "A reflectance is a flat surface's at normal incidence, and the colour is that of its mirror reflection in daylight. They and ε are means over polarisations. The film is free-standing and has that mean ε, and the sunlight is AM1.5G. The sphere is far smaller than the wavelength, and a value for a range is a mean over photon energy.", "r²SCAN puts the filled d bands of Ag and Au too high, so any transitions from them begin too low, in a true metal by some tenths of an eV.", "The lowest plasmon is taken as the first energy at which ε₁ rises through zero with an ε₂ under 2, or under 5 if that zero is sharp. The strongest peak of energy loss can lie far higher. Over 8 eV ε₁ often grazes zero, so the plasmon can be many eV wide, and another zero could have counted. Its energy hasn't been tested against measurement."], "values": {"unscreened_plasma_energy_of_free_electrons_eV": 5.87, "least_unscreened_plasma_energy_over_polarisations_eV": 4.67, "polarisation_of_plasmon_and_onset": "across c", "lowest_plasmon_eV": 22.33, "interband_onset_eV": null, "reflectance_percent": {"450 nm": 59, "550 nm": 66, "633 nm": 69, "650 nm": 70}, "permittivity_at_633_nm": {"ε1": -13, "ε2": 17}, "interband_ε2": {"0.5 eV": 63, "0.75 eV": 60, "1 eV": 46, "1.25 eV": 34, "1.5 eV": 27, "2 eV": 16, "3 eV": 9.0, "5 eV": 4.7}, "plasmonic_quality_−ε1/ε2_at_633_nm": 0.77, "colour_CIELAB": {"L*": 85, "a*": 0, "b*": 6, "C*": 6}, "sunlight_absorbed_by_an_opaque_piece_percent": 29, "daylight_through_a_10_nm_film_percent": 27, "width_of_hyperbolic_range_eV": 0.0, "absorption_of_a_small_sphere_in_water_um2_per_um3": {"400 to 700 nm": 20, "700 to 1350 nm": 3.4}, "mean_interband_ε2_from_800_to_2500_nm": 46}, "structure": {"cell": {"a": 2.809, "c": 28.336}, "sites": [["Pd", "3a", 0, 0, 0], ["Pt", "3a", 0, 0, 0.4145], ["Ag", "3a", 0, 0, 0.8307], ["Au", "3a", 0, 0, 0.2501]], "relaxed_in": "r²SCAN", "starting_structure": "a calculated one from the Alexandria database"}, "ground_state": {"method": "r²SCAN", "program": "dft", "energy_above_hull_meV_per_atom": 55, "magnetic_order": "none"}, "notes_on_the_results": {"notes": ["The free electrons' plasma energy is 5.87 eV (6.4 across c and 4.7 along c). The plasmon is given for light polarised across c, where the crystal conducts best. That polarisation's ε₁ first rises through zero at 6.19 eV, but with an ε₂ of 4.2 that is too damped to count as a plasmon. With such a loss a zero counts only if its width is under a fifth of its energy, and this one's width is more than that energy. The lowest zero that is sharp, or has little loss, is the plasmon at 22.33 eV.", "For light polarised across c, the ε₂ of the transitions between bands is already over 1 at 0.3 eV, the lowest energy that is looked at, so no onset is given. A clear window, in which it stays under 1 just above the plasmon, is looked for only where the plasmon lies under 5 eV.", "The absorption of a small sphere of it in water has no strong, clear peak between 0.5 and 5 eV, but rises to 90 μm² per μm³ by 5 eV. The sphere's plasmon needs ε₁ near −3.5 and a small ε₂.", "From 6.20 eV to 6.87 eV, ε₁ is negative for one polarisation and positive for another, and that is the widest of several such stretches. But to count as hyperbolic it has to be larger in size than ε₂ in both, and no such range is 0.05 eV wide. Within that stretch it comes nearest at 6.49 eV, where ε is 0.23 + 4.1i across c and −0.21 + 3.7i along c."]}, "run_times": {"this_property": ["r²SCAN single point with independent-particle optics (4 atoms, 1,024 k-points, 71 bands, k·p interpolation between the k-points): 54 s on 4 vCPUs (AMD EPYC)."]}}